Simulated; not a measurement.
{"formula": "Rh2CuZn", "space_group": "P4/mmm", "property": "orbital make-up of the electronic states", "method": {"name": "r²SCAN, with Löwdin's projections of the states", "program": "our DFT code", "known_error": "In our tests on 61 crystals, our DFT code and VASP agreed within 0.05 eV on a centre and 1 point on a share nine times in ten, but another choice of orbitals often changes a share by 10 to 60% of itself, and typically moves a centre by 0.1 eV, or by 0.3 for an early metal's d and 0.7 for a metal's p."}, "notes": ["Our DFT code projects the states on free atoms' orbitals, made orthogonal by Löwdin's method, and our own script averages over energy, so counts and shares are approximate.", "A shell's centre is the mean energy of the middle 80% of its filled states, over all its element's atoms, and its marks are the means around their 10% and 90% points. Its count includes its share of the bonds, so a formally empty shell has one too.", "In our tests against measurement (in arXiv:1505.05245 and arXiv:2007.11150), r²SCAN put the d states of Zn and Cd 1.6 to 3.2 eV too high.", "Energies are from the Fermi level, and states are counted down to −12 eV, or −17 for Zn 3d. A shell may have gaps between its marks, so its centre is a mean and needn't be a level. Weight in a distant band can pull a mark far out, and the centre too.", "Densities of states are of both spins, and are converged to about 5%, except beside narrow peaks and in dips. Those at the Fermi level are averaged over about 0.1 eV, so beside a steep edge they take in its tail.", "The rest of the states lies in shells that aren't named, such as most elements' outer s, or in no orbital, as between the atoms. Most metals' empty p shells aren't projected on, so their neighbours' counts and shares take in part of that weight."], "caution": "The crystal's structure or ground state is in some doubt; see the notes after the results.", "structure": {"cell": {"a": 4.183, "c": 2.978}, "sites": [["Rh", "2e", 0, 0.5, 0.5], ["Cu", "1a", 0, 0, 0], ["Zn", "1c", 0.5, 0.5, 0]], "relaxed_in": "r²SCAN", "starting_structure": "a calculated one from the Open Quantum Materials Database"}, "values": {"filled_shells": {"Rh 4d": {"electrons_per_atom": 8.6, "centre_eV": -2.19, "lower_mark_eV": -4.7, "upper_mark_eV": -0.5}, "Cu 3d": {"electrons_per_atom": 9.6, "centre_eV": -2.76, "lower_mark_eV": -4.1, "upper_mark_eV": -1.2}, "Zn 3d": {"electrons_per_atom": 10.0, "centre_eV": -6.76, "lower_mark_eV": -7.0, "upper_mark_eV": -5.7}}, "states_at_the_fermi_level_per_eV_per_atom": 0.77, "mean_states_per_eV_per_atom_in_ranges_from_the_fermi_level": {"−1.5 to 0 eV": 1.46, "−0.3 to 0 eV": 1.0, "0 to 0.3 eV": 0.78, "0 to 1.5 eV": 0.39}, "shares_at_the_fermi_level_percent": {"Rh 4d": 74, "Cu 3d": 13, "Zn 3d": 1, "the rest": 12}, "states_at_the_fermi_level_per_eV_per_atom_of_its_element": {"Rh 4d": 1.15, "Cu 3d": 0.4, "Zn 3d": 0.02}}, "ground_state": {"method": "r²SCAN", "program": "our DFT code", "energy_above_hull_meV_per_atom": 67, "magnetic_order": "ferromagnetic"}, "notes_on_the_results": {"notes": ["Within 1.5 eV of the Fermi level the density of states, per eV and atom and averaged over about 0.1 eV, is highest (2.32) at the lower end of that range. Within 1.5 eV of the Fermi level it is lowest (0.14) at +1.30 eV.", "The remaining notes are on the crystal's structure and ground state.", "DFT often gives a metal weak moments that the real one lacks, so this one's may not be real.", "The ground state leaves out spin–orbit coupling, which is strong on Rh, and can change or remove the moments, and with them the order and any gap."]}, "run_times": {"this_property": ["Our DFT code, r²SCAN single point with density of states (4 atoms, 972 k-points, 5,632-point k-mesh for the density of states, spin-polarised): 77 s on 4 vCPUs (Intel Xeon)."]}}